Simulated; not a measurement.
{"formula": "Ca2ScSbO6", "space_group": "P2_1/c", "property": "lattice thermal conductivity", "of": {"temperature_K": 600}, "method": {"name": "the phonons' Boltzmann equation with three-phonon, four-phonon and isotope scattering, and wave-like tunnelling between branches, on forces from r²SCAN", "program": "The DFT code, phono3py 4.13 and FourPhonon 1.3, with our own scripts for the force constants", "known_error": "In our test of r²SCAN near 300 K on 7 crystals with such strongly damped phonons, it was typically a factor of 1.4 from the measured value, and mostly too low."}, "notes": ["The crystal is taken as perfectly ordered, and any mixing of its elements on one kind of site, as in a solid solution, would usually lower the conductivity, and greatly if their masses differ widely.", "The conductivity is a mean over directions, for the perfect lattice as it is at 0 K, whether or not that survives to this temperature.", "The force constants were fitted to the forces in 70 randomly displaced supercells, with Born charges found by perturbation theory with r²SCAN.", "The strongest bonds set the cubic forces' share, which says little of a loosely held atom.", "The carriers' medians are weighted by the heat that each mode carries, and that of the free path needn't be the product of the other two. These medians follow whichever modes still carry the heat, so more scattering can raise them.", "Branches are counted from the lowest at each wavevector.", "The phonons' mesh has 315 wavevectors, and a listed mode's share of the heat is that of all its equivalent wavevectors together. The modes nearest Γ also stand for the longer waves that the mesh misses, so their shares, and those of the lowest frequencies, depend on the mesh.", "Tunnelling between branches is in the conductivity, and is left out of the shares of the heat and of the medians.", "The grains' walls are taken to scatter every phonon. The values by axis within one grain have the bulk crystal's tunnelling.", "An element's sites are numbered in the order in which the structure lists them.", "Wavevectors q are in the reciprocal axes of the conventional cell.", "The values leave out spin–orbit coupling.", "The remaining notes are on the crystal's structure and ground state.", "The gap in r²SCAN is typically 20 to 30% too narrow, by our tests."], "caution": "Some of these results are doubtful; see the notes after them.", "structure": {"cell": {"a": 5.49, "b": 5.643, "c": 9.582, "beta": 124.96}, "sites": [["Ca", "4e", 0.2624, 0.05, 0.7497], ["Sc", "2a", 0, 0, 0], ["Sb", "2d", 0.5, 0, 0.5], ["O", "4e", 0.1615, 0.0329, 0.2574], ["O", "4e", 0.2583, 0.6974, 0.049], ["O", "4e", 0.3582, 0.211, 0.0519]], "relaxed_in": "r²SCAN", "starting_structure": "a calculated one from the Materials Project"}, "values": {"conductivity_W_per_m_K": 3.6, "conductivity_by_axis_W_per_m_K": {"a": 3.5, "b": 3.5, "c": 3.6}, "principal_conductivities_W_per_m_K": [3.5, 3.5, 3.8], "isotopically_pure_conductivity_W_per_m_K": 3.6, "conductivity_in_100_nm_grains_W_per_m_K": 3.0, "conductivity_by_axis_within_one_100_nm_grain_W_per_m_K": {"a": 2.9, "b": 2.9, "c": 3.0}, "frequency_below_which_heat_is_carried_in_100_nm_grains_cm-1": {"50%": 91, "90%": 280}, "percent_of_heat_by_the_lowest_three_branches_in_100_nm_grains": 71, "lattice_thermal_diffusivity_mm2_per_s": 1.1, "isochoric_heat_capacity_MJ_per_m3_K": 3.17, "heat_carriers": {"median_free_path_nm": 19, "median_speed_km_per_s": 3.9, "median_lifetime_ps": 4.0, "percent_of_heat_capacity_that_carries_half_the_heat": 0.49}, "frequency_below_which_heat_is_carried_cm-1": {"50%": 82, "90%": 231}, "percent_of_heat_by_frequency_cm-1": {"0 to 50": 18, "50 to 100": 50, "100 to 150": 15, "150 to 200": 5, "200 to 250": 3, "250 to 300": 3, "300 to 350": 2, "over 350": 5}, "percent_of_heat_by_branch": {"1": 28, "2": 23, "3": 26, "4": 4, "5": 1, "6": 0, "7 to 60": 17}, "modes_that_carry_the_most_heat": [{"branch": 3, "at": "q = (0, 1/7, 0)", "equivalent_wavevectors": 2, "frequency_cm-1": 66, "speed_km_per_s": 7.5, "lifetime_ps": 7.7, "percent_of_heat": 3.4}, {"branch": 3, "at": "q = (0, 1/7, 1/5)", "equivalent_wavevectors": 4, "frequency_cm-1": 94, "speed_km_per_s": 7.4, "lifetime_ps": 5.0, "percent_of_heat": 3.3}, {"branch": 3, "at": "q = (1/9, 0, 0)", "equivalent_wavevectors": 2, "frequency_cm-1": 62, "speed_km_per_s": 7.3, "lifetime_ps": 9.1, "percent_of_heat": 3.3}, {"branch": 3, "at": "q = (1/9, 0, −1/5)", "equivalent_wavevectors": 2, "frequency_cm-1": 58, "speed_km_per_s": 7.4, "lifetime_ps": 8.8, "percent_of_heat": 3.0}, {"branch": 3, "at": "q = (0, 0, 1/5)", "equivalent_wavevectors": 2, "frequency_cm-1": 66, "speed_km_per_s": 7.5, "lifetime_ps": 6.7, "percent_of_heat": 2.6}, {"branch": 3, "at": "q = (1/9, 1/7, −1/5)", "equivalent_wavevectors": 4, "frequency_cm-1": 89, "speed_km_per_s": 7.2, "lifetime_ps": 4.0, "percent_of_heat": 2.5}, {"branch": 3, "at": "q = (1/9, 1/7, 0)", "equivalent_wavevectors": 4, "frequency_cm-1": 91, "speed_km_per_s": 7.1, "lifetime_ps": 3.9, "percent_of_heat": 2.4}, {"branch": 1, "at": "q = (1/9, 0, −1/5)", "equivalent_wavevectors": 2, "frequency_cm-1": 34, "speed_km_per_s": 4.3, "lifetime_ps": 20, "percent_of_heat": 2.4}], "heat_capacity_weighted_anharmonic_linewidth_percent_of_frequency": 4.3, "cubic_forces_at_classical_thermal_displacements_percent_of_harmonic": 21, "four_phonon_percent_of_heat_carrying_phonons_scattering": 15, "tunnelling_percent_of_conductivity": 22}, "ground_state": {"method": "r²SCAN", "program": "dft", "energy_above_hull_meV_per_atom": 0, "magnetic_order": "none"}, "notes_on_the_results": {"notes": ["The direction of the lowest principal value lies 1° from a.", "The conductivity would be 16% higher without four-phonon scattering, and unchanged in the relaxation-time approximation.", "Our own correction for the longest sound waves, which phono3py's mesh samples poorly, gives 14% of the conductivity.", "Tunnelling isn't calculated again for the mean values without four-phonon scattering, with one isotope of each element and in grains, but is held at 0.78 W/(m K).", "By the fitted force constants, the lowest optical mode at Γ is 115 cm⁻¹, with 43% of its kinetic energy on Sb, 30% on O (17% on O2 and 12% on O3) and 22% on Ca; and the lowest mode of the waves that double the cell, at q = (0, 0, 1/2), is 83 cm⁻¹, moving the atoms mostly along a, with 38% of its kinetic energy on Sb, 29% on O (11% on O2 and 11% on O3), 21% on Ca and 12% on Sc.", "At 600 K its phonons are strongly damped. Heat then also shifts their frequencies, which is left out, and can change the value by a third or more.", "A separate calculation of its harmonic spectrum, by frozen waves, found no imaginary mode at its own wavevectors."]}, "run_times": {"this_property": ["Drawing of randomly displaced supercells: 3 s on 4 vCPUs (Intel Xeon).", "r²SCAN single point, 68 runs: from 6 s (80 atoms, 4 k-points) to 29 s (100 atoms, 2×2×2 k-mesh) on 16 vCPUs (AMD EPYC), summing to 16 min.", "r²SCAN single point, 6 runs (60 atoms, 6 k-points): 20 to 25 s each on 4 vCPUs (AMD EPYC), summing to 2.2 min.", "r²SCAN DFPT permittivity and Born charges with their ground state (20 atoms, 36 k-points, further k-points of its own for the field's response): 17 s on 16 vCPUs (AMD EPYC).", "phono3py and FourPhonon, phonon Boltzmann transport with three-phonon scattering and randomly sampled four-phonon processes, after a fit of force constants to given forces (20 atoms, 315 three-phonon q-points): 5.5 min on 16 vCPUs (AMD EPYC).", "Together these used 6.0 vCPU-hours."]}}